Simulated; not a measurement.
{"material": "amorphous SiO₂/largely crystalline HfO₂ with an oxide layer of 75% Pb and 25% Cs", "family": "dipole layers between amorphous silica and largely crystalline hafnia", "design": {"dopant": "Cs", "codopant": "Pb", "share": 75}, "added_cations_1e14_per_cm2": {"Cs": 1.81, "Pb": 5.44}, "method": "Learned potentials made this structure. NEP89 quenched the two films, and PET-MAD relaxed them, and then, with every mass set to 25 u, melted the middle of the stack at 5000 K, held it at 3200 K for 4.5 ps, cooled it to 1400 K in 9 ps and then to 100 K, and relaxed it. r²SCAN at 500 eV (PAW, Γ point, dipole correction) then relaxed it for up to 12 steps, towards 0.12 eV/Å. Atoms tagged 0 stayed where the potentials put them, and those tagged 2 moved as one body. The undoped stacks' and crystalline oxides' values were calculated beforehand in the DFT code, with the same PAW files. A threshold shift is the vacuum step of a blank, which is the same stack with a layer of HfO₂, less this stack's.", "check_against_measurements": "This method missed its check: for six elements, differences between mean shifts were 0.32 V off, where 0.25 was allowed and predicting no change gives 0.44. That supports a large change's direction, and not its size. The other quantities are unchecked. No measured shift was compared for Cs. No measured shift was compared for Pb.", "limits": "There is no silicon channel, gate metal or fixed charge, and the layer was put at the interface by hand. The potentials have no explicit long-range electrostatics. PET-MAD's energies favour large dipoles more than r²SCAN's do, so it probably exaggerates differences between layers. The slab's free faces can set its gap. The melt's height is fixed by an assumed volume for each oxide, which the added thickness mostly repeats.", "note": "This is one small glass. Its step scatters from glass to glass by 0.6 to 1.2 V, depending on the layer, so only the mean of many is a prediction. A state's shares are as the DFT code divides it among the atoms, and another division would give other shares.", "zero_of_the_shifts": "The blank only adds HfO₂ to HfO₂, which should shift nothing, yet its vacuum step lies 0.26 ± 0.05 V from that of the stack with no layer, for an unknown cause. So the zero of these shifts is unsure by about that much, and those from the blank were mostly more negative than the measured ones.", "threshold_shift_of_all_cells_V": {"mean": -1.32, "standard_error": 0.08, "cells": 127, "mean_from_the_stack_with_no_layer": -1.052}, "r2SCAN": {"vacuum_step_hafnia_less_silica_eV": 0.163, "slab_gap_eV": 2.73, "highest_filled_state_shares": {"O": 0.93, "Si": 0.0, "Hf": 0.05, "Pb": 0.02, "Cs": 0.0}, "lowest_empty_state_shares": {"O": 0.33, "Si": 0.02, "Hf": 0.0, "Pb": 0.64, "Cs": 0.01}, "threshold_shift_V": -2.087, "largest_force_left_eV_per_angstrom": 0.114, "dopants": {"Cs": {"effective_coordination_number": 8.27, "oxygen_bond_angstrom": 3.22, "share_of_its_oxygens_on_Si": 1.0, "share_of_its_oxygens_on_Hf": 0.05}, "Pb": {"effective_coordination_number": 2.93, "oxygen_bond_angstrom": 2.301, "share_of_its_oxygens_on_Si": 0.56, "share_of_its_oxygens_on_Hf": 0.56}}, "Si_O_Si_bridges": 42, "oxygens_on_one_Si": 12, "O_O_bonds": 0}, "structure_from_the_learned_potentials": {"cell_angstrom": [10.5, 10.5, 30.0], "elements": "O O O O O Si O Si O O O O Si O Si O Si O Si O O O O Si O Si Si Si O Si O O O Si O Si Si O Si Si O O Si O O Si O Si O O O O O O O Si Si O O O O Si O O O O O O Si O O Si O O O O Hf O Hf Hf Hf Hf O O O O O O O Hf O O O O O O Hf O Hf Hf O O O O O O Hf O O O O Hf O Hf O O O Hf O Hf O O O O Hf O O O O O Hf Hf Hf O O Hf Hf O O Hf O Hf Hf Hf O O Pb Pb Pb Pb O O Pb Pb Cs O O O Cs", "tags": "111010001010100110011111111010010001111111010010001100111010000001000010112111222221212221211121221211112122112121212222221122122212111112112112111111111111111", "positions_angstrom": [[4.396, 1.859, 10.236], [2.564, 7.827, 10.096], [7.026, 5.719, 11.717], [7.817, 4.798, 8.086], [9.297, 6.887, 12.545], [1.522, 1.25, 6.336], [5.402, 3.393, 7.829], [4.64, 0.647, 6.467], [6.812, 8.326, 11.605], [2.52, 8.545, 5.516], [4.0, 4.366, 9.912], [1.077, 5.396, 6.816], [4.443, 0.457, 9.511], [9.558, 6.74, 8.047], [8.636, 4.002, 6.93], [8.945, 10.161, 12.394], [3.644, 7.498, 11.286], [3.071, 0.876, 6.222], [10.462, 2.067, 8.689], [4.233, 8.83, 12.088], [0.01, 2.372, 12.373], [10.47, 0.335, 18.653], [2.907, 4.457, 13.966], [8.684, 5.584, 11.938], [8.674, 4.194, 12.746], [9.355, 2.894, 13.42], [5.712, 9.501, 11.787], [1.106, 8.886, 6.233], [10.025, 3.342, 14.801], [4.436, 5.568, 5.834], [0.708, 10.421, 5.773], [0.567, 3.06, 9.872], [4.964, 9.688, 5.833], [10.241, 6.297, 6.628], [1.336, 2.779, 5.73], [0.187, 9.522, 17.589], [1.946, 5.528, 13.23], [9.509, 0.976, 9.38], [3.96, 3.172, 11.058], [7.874, 0.19, 13.48], [3.025, 6.488, 12.35], [4.948, 6.867, 10.532], [2.011, 4.146, 6.362], [8.162, 1.816, 13.574], [1.316, 8.785, 7.859], [4.153, 4.334, 8.314], [2.496, 2.755, 11.597], [5.995, 3.208, 6.305], [0.04, 7.7, 5.85], [4.352, 5.691, 7.455], [9.221, 5.231, 10.379], [7.929, 9.972, 14.889], [7.597, 3.036, 6.199], [9.241, 5.176, 5.961], [3.005, 10.227, 9.416], [0.979, 3.292, 11.421], [6.537, 6.95, 10.794], [9.753, 3.099, 7.671], [1.045, 8.682, 18.75], [5.626, 4.54, 5.44], [3.855, 8.33, 7.754], [4.02, 8.399, 6.125], [4.667, 7.1, 5.388], [5.421, 1.825, 5.701], [1.115, 1.322, 7.881], [5.577, 10.121, 10.293], [2.792, 3.655, 7.715], [5.012, 0.698, 8.051], [2.661, 8.774, 8.777], [3.067, 4.83, 5.32], [1.009, 4.797, 12.044], [8.626, 5.834, 9.016], [7.192, 8.042, 18.929], [9.354, 3.201, 20.529], [2.26, 2.058, 24.678], [3.706, 7.85, 19.501], [4.116, 9.646, 20.433], [4.913, 2.758, 17.668], [7.51, 8.456, 24.251], [2.258, 5.869, 23.156], [0.509, 8.457, 24.254], [0.51, 3.205, 24.253], [7.51, 6.982, 22.863], [9.264, 0.453, 20.965], [0.509, 9.707, 22.669], [9.829, 2.914, 17.716], [0.51, 1.734, 22.864], [5.76, 7.311, 24.677], [0.51, 4.457, 22.671], [5.506, 6.876, 19.431], [9.257, 9.75, 24.625], [5.739, 8.432, 20.857], [2.273, 5.482, 21.114], [5.023, 3.456, 12.193], [9.258, 2.058, 24.677], [1.804, 3.489, 19.625], [4.01, 8.455, 24.255], [7.508, 1.733, 22.863], [6.028, 4.462, 17.619], [5.759, 5.869, 23.156], [7.479, 5.469, 18.866], [4.404, 5.046, 19.106], [5.743, 3.216, 20.766], [9.38, 6.085, 16.829], [2.259, 7.309, 24.68], [0.341, 6.043, 19.087], [5.758, 0.62, 23.153], [9.259, 7.309, 24.679], [5.836, 0.413, 21.036], [5.981, 5.769, 21.065], [4.007, 4.455, 22.672], [0.339, 9.703, 20.486], [7.509, 9.706, 22.668], [9.026, 6.944, 18.743], [4.007, 9.705, 22.67], [2.21, 10.378, 20.906], [2.257, 9.75, 24.628], [2.258, 0.62, 23.154], [0.51, 6.984, 22.864], [9.259, 0.621, 23.152], [5.759, 2.06, 24.678], [5.758, 4.501, 24.63], [5.508, 6.356, 17.34], [9.12, 5.698, 21.009], [7.509, 3.205, 24.254], [4.009, 1.733, 22.865], [7.313, 2.955, 18.853], [4.009, 6.982, 22.867], [7.507, 4.456, 22.67], [2.256, 4.5, 24.631], [7.493, 4.316, 20.591], [9.26, 5.87, 23.155], [7.455, 9.448, 20.508], [0.891, 9.744, 16.209], [7.249, 4.082, 16.092], [5.662, 1.683, 19.322], [3.734, 3.979, 20.604], [9.259, 4.499, 24.627], [4.631, 10.473, 18.705], [9.033, 1.803, 19.156], [5.76, 9.751, 24.627], [0.461, 4.67, 20.524], [9.167, 4.178, 16.401], [4.009, 3.205, 24.255], [1.143, 6.41, 14.264], [7.466, 6.928, 9.47], [6.978, 9.428, 16.938], [2.3, 6.822, 18.063], [9.539, 9.49, 10.473], [2.557, 1.862, 18.242], [3.741, 2.004, 20.051], [6.306, 0.06, 12.834], [5.055, 4.817, 13.864], [9.921, 7.713, 14.675], [2.129, 1.215, 14.474], [9.251, 8.71, 17.504], [9.287, 8.385, 20.36], [7.473, 0.366, 18.943], [7.322, 2.527, 10.449]]}, "structure_after_r2SCAN": {"cell_angstrom": [10.5, 10.5, 30.0], "elements": "O O O O O Si O Si O O O O Si O Si O Si O Si O O O O Si O Si Si Si O Si O O O Si O Si Si O Si Si O O Si O O Si O Si O O O O O O O Si Si O O O O Si O O O O O O Si O O Si O O O O Hf O Hf Hf Hf Hf O O O O O O O Hf O O O O O O Hf O Hf Hf O O O O O O Hf O O O O Hf O Hf O O O Hf O Hf O O O O Hf O O O O O Hf Hf Hf O O Hf Hf O O Hf O Hf Hf Hf O O Pb Pb Pb Pb O O Pb Pb Cs O O O Cs", "tags": "111010001010100110011111111010010001111111010010001100111010000001000010112111222221212221211121221211112122112121212222221122122212111112112112111111111111111", "positions_angstrom": [[4.371, 1.897, 10.208], [2.551, 7.812, 10.078], [7.011, 5.723, 11.656], [7.817, 4.798, 8.086], [9.281, 6.985, 12.341], [1.522, 1.25, 6.336], [5.402, 3.393, 7.829], [4.64, 0.647, 6.467], [6.792, 8.336, 11.585], [2.52, 8.545, 5.516], [3.986, 4.388, 9.908], [1.077, 5.396, 6.816], [4.438, 0.484, 9.516], [9.558, 6.74, 8.047], [8.636, 4.002, 6.93], [8.841, 10.258, 12.248], [3.666, 7.477, 11.233], [3.071, 0.876, 6.222], [10.462, 2.067, 8.689], [4.218, 8.811, 12.055], [-0.028, 2.424, 12.323], [10.289, -0.002, 18.385], [2.856, 4.496, 13.974], [8.678, 5.625, 11.878], [8.685, 4.287, 12.769], [9.313, 2.925, 13.371], [5.693, 9.504, 11.797], [1.106, 8.886, 6.233], [9.96, 3.275, 14.785], [4.436, 5.568, 5.834], [0.708, 10.421, 5.773], [0.584, 3.071, 9.845], [4.964, 9.688, 5.833], [10.241, 6.297, 6.628], [1.336, 2.779, 5.73], [0.005, 9.161, 17.394], [1.957, 5.57, 13.178], [9.501, 0.975, 9.354], [3.947, 3.197, 11.065], [7.859, 0.219, 13.443], [3.126, 6.404, 12.271], [4.966, 6.916, 10.426], [2.011, 4.146, 6.362], [8.104, 1.859, 13.477], [1.316, 8.785, 7.859], [4.153, 4.334, 8.314], [2.482, 2.762, 11.588], [5.995, 3.208, 6.305], [0.04, 7.7, 5.85], [4.352, 5.691, 7.455], [9.209, 5.174, 10.346], [8.05, 10.014, 14.843], [7.597, 3.036, 6.199], [9.241, 5.176, 5.961], [3.013, 10.224, 9.42], [0.978, 3.323, 11.396], [6.541, 6.97, 10.754], [9.753, 3.099, 7.671], [0.896, 8.358, 18.535], [5.626, 4.54, 5.44], [3.855, 8.33, 7.754], [4.02, 8.399, 6.125], [4.667, 7.1, 5.388], [5.421, 1.825, 5.701], [1.115, 1.322, 7.881], [5.575, 10.171, 10.319], [2.792, 3.655, 7.715], [5.012, 0.698, 8.051], [2.661, 8.774, 8.777], [3.067, 4.83, 5.32], [1.019, 4.835, 11.991], [8.626, 5.834, 9.016], [7.015, 7.647, 18.73], [9.144, 2.852, 20.313], [2.071, 1.711, 24.419], [3.484, 7.521, 19.275], [3.905, 9.32, 20.182], [4.678, 2.407, 17.432], [7.32, 8.109, 23.992], [2.069, 5.522, 22.896], [0.32, 8.11, 23.994], [0.32, 2.858, 23.994], [7.32, 6.636, 22.604], [9.08, 0.119, 20.705], [0.319, 9.36, 22.41], [9.67, 2.612, 17.566], [0.321, 1.387, 22.604], [5.571, 6.964, 24.418], [0.321, 4.11, 22.411], [5.275, 6.552, 19.203], [9.068, 9.403, 24.365], [5.525, 8.098, 20.609], [2.087, 5.117, 20.857], [5.003, 3.484, 12.197], [9.069, 1.711, 24.418], [1.616, 3.089, 19.405], [3.821, 8.108, 23.995], [7.319, 1.386, 22.604], [5.773, 4.128, 17.403], [5.569, 5.522, 22.896], [7.304, 5.044, 18.582], [4.161, 4.716, 18.869], [5.549, 2.869, 20.474], [9.194, 5.773, 16.706], [2.07, 6.962, 24.42], [0.217, 5.691, 18.864], [5.569, 0.273, 22.893], [9.07, 6.962, 24.419], [5.661, 0.07, 20.764], [5.798, 5.421, 20.794], [3.818, 4.108, 22.413], [0.156, 9.371, 20.256], [7.319, 9.359, 22.408], [8.842, 6.539, 18.654], [3.818, 9.358, 22.411], [2.015, 10.056, 20.663], [2.067, 9.404, 24.368], [2.069, 0.273, 22.894], [0.32, 6.636, 22.605], [9.07, 0.274, 22.893], [5.57, 1.713, 24.419], [5.569, 4.154, 24.37], [5.289, 6.026, 17.106], [8.914, 5.379, 20.678], [7.32, 2.858, 23.994], [3.82, 1.386, 22.605], [7.13, 2.553, 18.586], [3.82, 6.635, 22.608], [7.318, 4.109, 22.411], [2.067, 4.153, 24.371], [7.297, 3.938, 20.343], [9.07, 5.523, 22.895], [7.254, 9.09, 20.275], [0.659, 9.301, 15.964], [6.974, 3.796, 15.85], [5.472, 1.304, 19.046], [3.538, 3.608, 20.363], [9.069, 4.152, 24.367], [4.448, 10.1, 18.433], [8.845, 1.447, 18.932], [5.57, 9.404, 24.367], [0.294, 4.291, 20.27], [8.887, 3.9, 16.339], [3.82, 2.858, 23.995], [1.178, 6.605, 14.074], [7.493, 6.96, 9.447], [6.899, 9.061, 16.74], [2.125, 6.464, 17.806], [9.444, 9.436, 10.42], [2.395, 1.535, 17.962], [3.558, 1.621, 19.796], [6.258, 0.023, 12.893], [5.017, 4.906, 13.859], [9.797, 7.568, 14.68], [1.924, 0.836, 14.252], [9.081, 8.345, 17.34], [9.11, 8.056, 20.158], [7.296, -0.028, 18.662], [7.323, 2.518, 10.501]]}, "run_times": ["melt and quench of 2 cells with the learned potential PET-MAD, 64 runs (159 atoms): 3,173 to 6,071 s each on 4 vCPUs (AMD EPYC).", "r²SCAN relaxation, 127 runs (159 atoms): 117 to 1,198 s each on 16 vCPUs (AMD EPYC, Intel Xeon).", "HSE06 single point, 4 runs (159 atoms): 474 to 796 s each on 16 vCPUs (AMD EPYC, Intel Xeon)."]}